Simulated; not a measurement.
{"step": "C2H2* → 2 CH*", "covered_by": "Si*, 9 in the cell, or 7.3 a nm²", "face": "tetragonal MoSi₂(112)", "about": "Part of a network of reactions for the thermal atomic layer deposition of MoSi2 on itself. The slab was cut from the crystal at rev-vdW-DF2's lattice (a = 3.215, c = 7.867 Å), and is 8.3 Å thick, with its lowest 57% of atoms held and Si outermost. In rev-vdW-DF2 it had the lowest surface energy of 19 endings of 9 low-index faces that aren't polar, each in its smallest cell, at chemical potentials midway between those of the film's equilibria with its two neighbouring solids. In rev-vdW-DF2's tests of this slab with Cl, CO and an adatom, a finer k-mesh than the energies' moved an energy of adsorption by up to 0.02 eV (1.8%), a wider cell (where the site was the same) by 0.03 eV (2.3%), and more held layers by 0.09 eV (7.4%), where the percentages are of those energies' mean size. Its outer atoms shift off their symmetric places, in patterns that lie within 0.02 eV a cell of one another. The film is taken to be this form of the crystal, though it may grow in another, or be amorphous.", "method": "Plane-wave PAW DFT in our DFT code. rev-vdW-DF2 made the structures and vibrations, from starts that learned potentials proposed, and r²SCAN+rVV10, optB88-vdW and RPBE are single points on those structures. optB88-vdW is close kin to rev-vdW-DF2, so their agreement shows little. RPBE has no dispersion, so it binds large fragments too weakly, to the slab and to each other. A star marks what is adsorbed. Energies are electronic, with no zero-point energy unless they say so. PET-MAD ran with D3 dispersion. The slab is Mo24Si60, with its lowest 48 atoms held, in a cell of 1.24 nm² by 25 Å, with a dipole correction. Its k-mesh is 2×2 shifted for structures and 3×3 for energies, which are extrapolated from a Gaussian smearing of 0.2 eV. Each energy had a search for lower electronic states. rev-vdW-DF2's also tested for a magnet, and the other methods have spin only where it found one. In a bond or a structure the slab's atoms are marked (s) and the layer's (l), and z is from the slab's highest atom under the layer alone. Atoms count as bonded within 1.22 times the sum of their covalent radii plus 0.1 Å, and hollows of different stacking aren't told apart. Wavenumbers are with the slab held still, so by the reduced mass the stretch of a bond to one of its atoms is too low, by up to about half where that atom is much the lighter. The layer is held still too, so the stretch of a heavy atom's bond to one of its light atoms can be several times too low. The layer serves as the surface. Its atoms stay near their places in the lowest arrangement found in which all touch the slab, and none of the slab's moves by over about 1.8 Å. Each energy is taken against that layer alone. Whatever the equation names is added to the whole layer. Whether such a layer would form, or last at a process's temperature, isn't tested here. Each reactant and product is at its lowest found, in a cell of its own with the whole layer.", "the_layer_alone_in_rev-vdW-DF2": {"copies_by_their_bonds": {"Si to 1 Mo and 3 Si": 4, "Si to 1 Mo and 1 Si": 2, "Si to 1 Mo and 2 Si": 2, "Si to 2 Mo and 5 Si": 1}, "contacts_of_bonding_length_between_copies": {"Si–Si": 6}, "it_rebuilds_the_face": "It moves atoms of the slab by up to about 1.8 Å."}, "search": "The learned potential PET-MAD began 18 scans and 40 guesses with the bonds half made, and refined the lowest. DFT tried 3 of its lowest paths, and a lower one may exist. Moves between sites are taken to be faster than the step.", "known_errors": ["Against 15 barriers of small molecules on Ru, Rh, Ir and NiAl, derived from measurements (three are those of functionals that match molecular beams, one of them RPBE), the mean absolute error was 0.41 eV (46% of the mean size) in rev-vdW-DF2, 0.50 (55%) in r²SCAN+rVV10, 0.35 (39%) in optB88-vdW and 0.16 (18%) in RPBE. On average rev-vdW-DF2 put the 7 from the gas 0.56 eV (77%) too low, the 5 splittings on the surface 0.29 eV (31%) too low and the 3 recombinations 0.28 eV (22%) too high. In rev-vdW-DF2, 29 differences between them of over 0.2 eV (0.87 on average) were 58% off, and 86% had the right sign. So rev-vdW-DF2 missed our pass mark (0.2 eV and 25%, with differences under 50% off and 85% right in sign). RPBE met it. Trends between faces are barely tested. No measured case had a halogen, a precursor or a large ligand, or was on Mo or a silicide.", "That check is of clean faces. Among spectators only two values were checked, water's binding among O on Ru and CO's barrier to burning among O on Rh (with 0.44 of a layer, against the measured 0.5), and the mean absolute error was 0.18 eV (20% of the mean size) in rev-vdW-DF2, 0.33 (37%) in r²SCAN+rVV10, 0.18 (21%) in optB88-vdW and 0.27 (30%) in RPBE. These are too few for a pass.", "A lower arrangement may exist. A fragment that is no step's reactant has seldom had such a start.", "Of 161 random states and tops on covered faces, a search twice as long from another seed found one lower by over 0.1 eV for 29 (18%), by 1.12 eV at most, and only a higher one for 25. It found one for 1 of the 2 that had none.", "In 14 random cases with no spin in the narrower cells, VASP's r²SCAN+rVV10 gave the saddles' heights over their two ends within 0.008 eV of this program's on average (1.0% of their mean size), and 0.04 eV at worst."], "outcome": "The top is a saddle that was converged on DFT's forces, with a negative curvature along its mode. DFT relaxations from its two sides gave the structures before and after it. Those could stop at 0.05 eV/Å, so either may be a shelf and no true minimum.", "top_above_the_reactants_eV": {"covered": {"rev-vdW-DF2": 1.91, "r²SCAN+rVV10": 2.02, "optB88-vdW": 1.97, "RPBE": 2.03, "range": "0.12 eV, 6% of their mean size (0.11 eV without RPBE)"}, "clean": {"rev-vdW-DF2": 1.09, "r²SCAN+rVV10": 1.2, "optB88-vdW": 1.07, "RPBE": 1.12}}, "top_above_the_free_molecule_eV": {"covered": {"r²SCAN+rVV10": -0.76, "optB88-vdW": -0.55, "RPBE": 0.06, "signs": "differ, but only by RPBE's"}, "clean": {"rev-vdW-DF2": -1.24, "r²SCAN+rVV10": -1.39, "optB88-vdW": -1.16, "RPBE": -0.52}}, "top_above_the_products_eV": {"covered": {"rev-vdW-DF2": 1.61, "r²SCAN+rVV10": 1.78, "optB88-vdW": 1.71, "RPBE": 1.52, "range": "0.26 eV, 16% of their mean size (0.17 eV without RPBE)"}, "clean": {"rev-vdW-DF2": 1.67, "r²SCAN+rVV10": 1.81, "optB88-vdW": 1.7, "RPBE": 1.67}}, "reaction_energy_eV": {"covered": {"rev-vdW-DF2": 0.29, "r²SCAN+rVV10": 0.25, "optB88-vdW": 0.26, "RPBE": 0.51, "range": "0.26 eV, 79% of their mean size (0.04 eV without RPBE)", "signs": "agree"}, "clean": {"rev-vdW-DF2": -0.58, "r²SCAN+rVV10": -0.62, "optB88-vdW": -0.63, "RPBE": -0.54}}, "rise_of_the_top_from_the_clean_face_eV": {"r²SCAN+rVV10": 0.63, "optB88-vdW": 0.61, "RPBE": 0.57, "signs": "agree"}, "rates": {"about": "By transition-state theory, at kT/h over the highest in free energy of the top and the two sides, with no tunnelling, diffusion or count of equivalent paths. Where two fragments meet, a constant is per site, and is to be multiplied by both coverages. The adsorbate's atoms vibrate harmonically on a rigid slab, with imaginary modes and those under 50 cm⁻¹ raised to that, which understates the entropy of what is loosely bound. They leave out the layer's own vibrations and the entropy of its arrangements.", "°C": [200, 300, 400], "forward": {"rev-vdW-DF2_zero_point_change_to_the_top_eV": -0.1, "rev-vdW-DF2_prefactor_over_the_top_at_300_°C_per_s": "5.6e+12", "log10_rate_constant_per_s": {"rev-vdW-DF2": [-6.5, -3.1, -0.7], "r²SCAN+rVV10": [-7.8, -4.2, -1.6], "optB88-vdW": [-7.2, -3.7, -1.2], "RPBE": [-7.9, -4.2, -1.7], "range": [1.4, 1.1, 1.0], "range_without_RPBE": [1.3, 1.1, 0.9]}}, "backward": {"rev-vdW-DF2_zero_point_change_to_the_top_eV": -0.05, "rev-vdW-DF2_prefactor_over_the_top_at_300_°C_per_s": "1.7e+13", "log10_rate_constant_per_s": {"rev-vdW-DF2": [-3.5, -0.5, 1.6], "r²SCAN+rVV10": [-5.2, -1.9, 0.4], "optB88-vdW": [-4.5, -1.3, 0.9], "RPBE": [-2.5, 0.3, 2.3], "range": [2.7, 2.2, 1.9], "range_without_RPBE": [1.7, 1.4, 1.2]}}, "from_the_gas": {"about": "Of an ideal gas that is trapped at every collision, and then either leaves or takes this step, on 15 sites a nm².", "collisions_per_site_and_s_at_10_Pa": [16000.0, 14000.0, 13000.0], "log10_chance_per_collision": {"rev-vdW-DF2": [0.0, 0.0, -0.1], "r²SCAN+rVV10": [0.0, 0.0, 0.0], "optB88-vdW": [0.0, -0.1, -0.2], "RPBE": [-4.7, -4.5, -4.4], "range": [4.7, 4.5, 4.4], "range_without_RPBE": [0.0, 0.1, 0.2]}}}, "in_rev-vdW-DF2": {"apart": {"C2H2*": "C to 1 Si (×2)", "CH*": "C to 3 Si"}, "along_the_path": {"before": {"eV_against_the_top_on_the_structures_mesh": -0.83, "parting_C1–C3_Å": 1.58, "bonded": "C to 2 Si (×2)"}, "top": {"eV_against_the_top_on_the_structures_mesh": 0.0, "parting_C1–C3_Å": 2.41, "bonded": "C to 2 Si (×2)"}, "after": {"eV_against_the_top_on_the_structures_mesh": -0.93, "parting_C1–C3_Å": 3.2, "bonded": "C to 2 Si; C to 4 Si"}}, "at_the_top": {"bonds_to_the_slab_Å": {"C1–Si(l)": [1.83, 1.85], "C3–Si(l)": [1.85], "C3–Si(s)": [1.88]}, "own_bonds_Å": {"C1–H2": 1.09, "C3–H4": 1.1}, "bader_charge_e": -2.81, "bader_charges_e": {"C1": -1.53, "H2": 0.07, "C3": -1.42, "H4": 0.07}, "work_function_eV": {"the_layer_alone": 4.69, "with_it": 4.42}, "wavenumbers_cm-1": "286i 178 530 558 595 613 620 657 885 910 3041 3066", "structure_Å": "C1 0.00 0.00 1.79; H2 0.04 -0.03 2.88; C3 -2.24 -0.30 0.94; H4 -2.88 -0.50 1.80; Si(l) -1.04 1.09 0.75; Si(l) 0.61 -1.26 0.58; Si(s) -1.60 -1.48 -0.38"}}, "doubts": ["Some of these results are doubtful; see the notes after them."], "notes_on_the_results": {"doubts": ["C2H2* moves an atom of the slab or the layer by 1.08 Å, so it doesn't simply lie on the face as that was cut.", "CH* on the clean face moves distant atoms of the slab by up to 0.46 Å, so its energy may include a change of the face itself.", "The top moves an atom of the slab or the layer by 1.42 Å, so it doesn't simply lie on the face as that was cut.", "The clean face's top moves distant atoms of the slab by up to 0.5 Å, so its energy may include a change of the face itself."]}, "run_times": ["a search for a fragment's layers with the learned potential PET-MAD (113 atoms): 2,237 s on 16 vCPUs (AMD EPYC).", "anneals by molecular dynamics, and relaxations with a learned potential, and not DFT (93 atoms): 83 s on one shared H100.", "relaxations with a learned potential, and not DFT (93 atoms): 1 s on one shared H100.", "rev-vdW-DF2 relaxation of a slab in our DFT code, 5 runs (93 atoms): 57 to 637 s each on 16 vCPUs (AMD EPYC, Intel Xeon).", "rev-vdW-DF2 single point on a slab in our DFT code, with a search for lower electronic states, 3 runs (93 to 97 atoms): 21 to 180 s each on 16 vCPUs (AMD EPYC).", "a search for a fragment's poses with the learned potential PET-MAD (97 atoms): 263 s on 16 vCPUs (AMD EPYC).", "a search for a step's saddles with the learned potential PET-MAD (97 atoms): 1,352 s on 16 vCPUs (AMD EPYC).", "rev-vdW-DF2 search for a saddle and its ends in our DFT code, with the learned potential PET-MAD choosing the steps (97 atoms): 610 s on 16 vCPUs (AMD EPYC).", "r²SCAN+rVV10 single point on a slab in our DFT code, with a search for lower electronic states, 2 runs (93 to 97 atoms): 89 to 114 s each on 16 vCPUs (AMD EPYC).", "optB88-vdW single point on a slab in our DFT code, with a search for lower electronic states, 2 runs (93 to 97 atoms): 38 to 127 s each on 16 vCPUs (AMD EPYC, Intel Xeon).", "RPBE single point on a slab in our DFT code, with a search for lower electronic states, 2 runs (93 to 97 atoms): 24 to 71 s each on 16 vCPUs (AMD EPYC, Intel Xeon).", "rev-vdW-DF2 force constants of an adsorbate by finite differences in our DFT code (97 atoms): 262 s on 16 vCPUs (AMD EPYC)."]}